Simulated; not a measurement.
{"formula": "Ba3Ca2Ag4", "space_group": "C2/m", "property": "electric field gradients and quadrupole couplings", "method": {"name": "r²SCAN", "program": "dft", "known_error": "These runs use the DFT code's usual PAW data, as the ground state did."}, "notes": ["The gradients are for atoms at rest. Vzz is the tensor's principal value of largest size. A coupling is the size of eQVzz/h, for the isotope's tabulated quadrupole moment Q (Stone, IAEA, INDC(NDS)-0833, 2021). A site's number counts its element's sites in the structure's order.", "The gradients are those of the magnetic state, whose order, uneven filling of the orbitals or slight distortion can give a site a gradient or an asymmetry that the structure's symmetry forbids. Where it makes a site's atoms differ, the largest is given. An NQR line leaves out the hyperfine field of that order, which would split it."], "caution": "Some of these results are doubtful; see the notes after them.", "values": {"sites": {"Ba1": {"Vzz_1e21_V_per_m2": -6.07, "asymmetry": 0.64, "Vzz_axis": "at 41° to its shortest bond (to Ag)", "isotope": "137Ba", "quadrupole_coupling_size_MHz": 34.6, "highest_NQR_line_MHz": 18.5}, "Ba2": {"Vzz_1e21_V_per_m2": 2.32, "asymmetry": 0.92, "Vzz_axis": "at 49° to its shortest bond (to Ag)", "isotope": "137Ba", "quadrupole_coupling_size_MHz": 13.2, "highest_NQR_line_MHz": 7.5}, "Ca": {"Vzz_1e21_V_per_m2": 3.82, "asymmetry": 0.25, "isotope": "43Ca", "quadrupole_coupling_size_MHz": 3.76, "highest_NQR_line_MHz": 0.801}, "Ag1": {"Vzz_1e21_V_per_m2": -6.15, "asymmetry": 0.03}, "Ag2": {"Vzz_1e21_V_per_m2": 5.3, "asymmetry": 0.42}}}, "structure": {"cell": {"a": 12.355, "b": 4.703, "c": 11.122, "beta": 97.34}, "sites": [["Ba", "2a", 0, 0, 0], ["Ba", "4i", 0.373, 0, 0.6166], ["Ca", "4i", 0.3229, 0, 0.2162], ["Ag", "4i", 0.0791, 0, 0.61], ["Ag", "4i", 0.283, 0, 0.9372]], "relaxed_in": "r²SCAN", "starting_structure": "a calculated one from the Alexandria database"}, "ground_state": {"method": "r²SCAN", "program": "dft", "energy_above_hull_meV_per_atom": 59, "magnetic_order": "ferromagnetic", "kind_of_order_is_decided_in_this_method": false}, "notes_on_the_results": {"notes": ["At Ca, Ag1 and Ag2, a coarser mesh of k-points may change the gradient by up to a quarter, or by 0.04 × 10²¹ V/m² where it is small.", "Where the asymmetry is near 1, Vzz's sign and axis say little.", "The remaining notes are on the crystal's structure and ground state.", "The magnetic order is undecided, since no order with opposed spins was tried. DFT often gives a metal weak moments that the real one lacks, so this one's may not be real."]}, "run_times": {"this_property": ["r²SCAN single point with electric field gradients (9 atoms, 1,296 k-points, spin-polarised): 4.2 min on 16 vCPUs (Intel Xeon).", "r²SCAN single point with electric field gradients on a coarser k-mesh as a check (9 atoms, 588 k-points, spin-polarised): 2.9 min on 16 vCPUs (Intel Xeon).", "Together these used 1.9 vCPU-hours."]}}